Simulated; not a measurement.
{"formula": "Rb2S2", "space_group": "P-62m", "property": "refractive index and optical absorption", "method": {"name": "r²SCAN+rVV10 by independent particles, moved to HSE06's gap, without excitons, local fields, phonons or spin–orbit coupling", "program": "dft", "known_error": "In our tests on 54 crystals with direct gaps over 1.2 eV, it missed the refractive index measured below the gap by 3% on average, while Abbe numbers were about a quarter too high, and absorption near the edge was often only half the measured."}, "notes": ["Local fields, which are strong in a molecule or a molecular ion, would lower the index most along its bonds, and can halve the birefringence.", "The onsets share the error of HSE06's gap. In our tests on 150 semiconductors to which it gave 1 to 4 eV, HSE06 missed the measured gap by 0.3 eV on average, and was up to about 1 eV too narrow in ionic ones.", "The remaining notes are on the crystal's structure and ground state.", "The gap in r²SCAN+rVV10 is typically 20 to 30% too narrow, by our tests."], "structure": {"cell": {"a": 8.855, "c": 5.981}, "sites": [["Rb", "3f", 0.3054, 0, 0], ["Rb", "3g", 0.6408, 0, 0.5], ["S", "2e", 0, 0, 0.3228], ["S", "4h", "1/3", "2/3", 0.1786]], "relaxed_in": "r²SCAN+rVV10", "starting_structure": "a calculated one from the Materials Project"}, "values": {"refractive_index_at_long_wavelengths": 1.78, "electronic_permittivity": 3.18, "refractive_index_at_589_nm": 1.83, "refractive_index_at_589_nm_by_polarisation": {"across c": 1.75, "along c": 1.99}, "birefringence_at_long_wavelengths": 0.213, "birefringence_at_589_nm": 0.239, "abbe_number": 21, "onset_of_direct_absorption_at_1_per_μm_eV": 3.65, "onset_above_band_gap_eV": 0.98, "onset_of_direct_absorption_at_10_per_μm_eV": 4.67, "direct_absorption_at_589_nm_per_μm": 0, "efficiency_of_an_ideal_solar_cell_0.5_μm_thick_by_direct_absorption_percent": 2.7}, "ground_state": {"method": "r²SCAN+rVV10", "program": "dft", "energy_above_hull_meV_per_atom": 0, "magnetic_order": "none"}, "notes_on_the_results": {"notes": ["Every transition is moved up by 0.83 eV, which makes the least direct gap 2.83 eV, as in HSE06. The band gap in HSE06 is 2.68 eV, and without phonons nothing is absorbed between the two.", "The transition across r²SCAN+rVV10's least direct gap, at A, is weak: its Kane energy 2|p|²/m is 0.11 eV, as a mean over polarisations (0.17 across c and 0.00 along c). That is summed over the 2 transitions within about 0.03 eV of the lowest. The first transition at that point whose mean Kane energy is 1 eV or more lies 2.50 eV higher.", "Direct absorption that is under 1 per μm, but can still matter in a thick piece, begins at the least direct gap of 2.83 eV.", "Some polarisation reaches 1 per μm at 3.31 eV, and each has done so by 3.48 eV. But they don't all reach it at once until 3.68 eV. By axis, it is first reached at 3.31 eV across c and 3.48 eV along c.", "Up to 10 eV, the mean ε₂, smoothed, has peaks of 6.1 at 7.2 eV and 2.8 at 9.3 eV.", "Sunlight (AM1.5G) offers 4.2 mA/cm² above the band gap of 2.68 eV, of which a film 500 nm thick on a mirror, with no reflection at its front, absorbs 1.3 by direct transitions. With only the radiative loss of a perfect absorber with that gap, a film's efficiency would be 2.7%."]}, "run_times": {"this_property": ["HSE06 single point with band energies (12 atoms, 36 k-points, bands at 2 k-points): 41 s on 16 vCPUs (Intel Xeon).", "r²SCAN+rVV10 single point with independent-particle optics, 2 runs (12 atoms, 80 k-points): 34 s (1 k-point for the optics, 25 empty bands) and 5.6 min (70 empty bands) on 4 vCPUs (AMD EPYC).", "Together these used 36 vCPU-minutes."]}}